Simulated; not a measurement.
{"formula": "FeSiP6", "space_group": "C2/m", "property": "optical response and colour of a metal", "method": {"name": "r²SCAN", "program": "dft", "known_error": "In our tests on 21 metals, its reflectance near 633 nm missed the measured one by 4 percentage points in the median, but by 19 to 28 in copper, TiN and AuAl₂, and in an earlier test by 38 in VN."}, "notes": ["The spectrum is that of independent particles, without local fields or spin–orbit coupling. The free electrons' damping isn't calculated, but taken as 0.1 eV. The transitions between bands are smeared by 0.1 eV, and their lifetimes, which would smooth peaks and dips, are left out.", "A reflectance is a flat surface's at normal incidence, and the colour is that of its mirror reflection in daylight. They and ε are means over polarisations. The film is free-standing and has that mean ε, and the sunlight is AM1.5G. The sphere is far smaller than the wavelength, and a value for a range is a mean over photon energy.", "The remaining notes are on the crystal's structure and ground state.", "r²SCAN puts the magnetic metals Cr, Fe and Co too low in energy beside many of their compounds, so one that has been made can seem unstable, most of all where that element is among its competing phases."], "values": {"unscreened_plasma_energy_of_free_electrons_eV": null, "polarisation_of_plasmon_and_onset": "none, as they are those of the mean ε", "lowest_plasmon_eV": null, "interband_onset_eV": 0.35, "reflectance_percent": {"450 nm": 47, "550 nm": 45, "633 nm": 45, "650 nm": 45}, "permittivity_at_633_nm": {"ε1": 23, "ε2": 9.4}, "interband_ε2": {"0.5 eV": 0.8, "0.75 eV": 1.2, "1 eV": 2.2, "1.25 eV": 3.8, "1.5 eV": 4.3, "2 eV": 10, "3 eV": 18, "5 eV": 20}, "colour_CIELAB": {"L*": 73, "a*": 0, "b*": -2, "C*": 2}, "sunlight_absorbed_by_an_opaque_piece_percent": 56, "daylight_through_a_10_nm_film_percent": 27, "width_of_hyperbolic_range_eV": 0.0, "absorption_of_a_small_sphere_in_water_um2_per_um3": {"400 to 700 nm": 4.5, "700 to 1350 nm": 0.93}, "mean_interband_ε2_from_800_to_2500_nm": 2.5}, "structure": {"cell": {"a": 11.136, "b": 7.909, "c": 7.878, "beta": 134.86}, "sites": [["Fe", "4e", 0.25, 0.25, 0], ["Si", "4f", 0.25, 0.25, 0.5], ["P", "4i", 0.1382, 0, 0.2712], ["P", "4i", 0.1575, 0, 0.0121], ["P", "8j", 0.0152, 0.3598, 0.8692], ["P", "8j", 0.1385, 0.1474, 0.6524]], "relaxed_in": "r²SCAN", "starting_structure": "a calculated one from the Alexandria database"}, "ground_state": {"method": "r²SCAN", "program": "dft", "energy_above_hull_meV_per_atom": 53, "magnetic_order": "none"}, "notes_on_the_results": {"notes": ["In this method it is a semimetal, whose few free carriers depend on how the Fermi level is smeared. Their plasma energy comes out about 0.6 eV (0.7 along b, 0.6 perpendicular to the ab plane and 0.5 along a), which is too rough to count as a value, and the plasmon gets none either.", "Up to 8 eV, the mean ε₂ of the transitions between bands has a local peak of 23 at 4.1 eV. It first reaches 1 at 0.35 eV.", "At 633 nm, depending on the polarisation, the reflectance runs from 44 to 47%, a contrast of 3 points.", "The absorption of a small sphere of it in water has no strong, clear peak between 0.5 and 5 eV, but rises to 27 μm² per μm³ by 5 eV. The sphere's plasmon needs ε₁ near −3.5 and a small ε₂.", "From 4.78 eV to 5.02 eV, ε₁ is negative for one polarisation and positive for another. But to count as hyperbolic it has to be larger in size than ε₂ in both, and no such range is 0.05 eV wide. Within that stretch it comes nearest at 4.89 eV, where ε is −1.2 + 19i along b and 1.4 + 22i perpendicular to the bc plane."]}, "run_times": {"this_property": ["r²SCAN single point with independent-particle optics (16 atoms, 256 k-points, 85 empty bands): 13 min on 16 vCPUs (AMD EPYC)."]}}